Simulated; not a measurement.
{"series": "on several surfaces: ZnCl₂ binds at X–H and loses Cl as HCl", "what_changes": "the surface", "about": "These values are gathered from the members' own records, and the series may have further members that aren't given here. A pair of members is compared in the methods that have both. The methods disagree on it if two put it in opposite orders, each by more than any stated margin, and it's otherwise too close to tell if one is within that margin. Signs are counted likewise. A percentage is null where the mean size is within the margin. Agreement between methods doesn't show that they're right.", "quantities": [{"quantity": "the barrier from the lowest earlier minimum on the surface to the saddle, in eV", "methods_and_checks": [{"for": ["Si(100)-(2×1), with one H on each dimer atom"], "about": "Plane-wave PAW DFT on slabs in VASP 6.6.1, with no zero-point terms. A learned potential proposed the structures, r²SCAN+rVV10 converged them, and any other method is a single point on those. This sort of step hasn't been checked against measurements. Where 17 of our saddles' energies from the gas were set against experiments, mostly for small molecules on silicon and metals, r²SCAN+rVV10 was off by 0.38 eV on average (70% of their mean size), and too low in 16. On the same structures the error was 0.30 eV (55%) in rev-vdW-DF2, 0.28 eV (51%) in RPBE. These checks, and any counts of repeated searches, are from calculations in our DFT code, another code. On our DFT code's structures for 81 cases, VASP's barriers and energies differed from that code's by a mean 0.016 eV in r²SCAN+rVV10 (1.4% of their mean size), by 0.009 eV or less in HSE06-D3(BJ) and RPBE (under 1%), and by 0.031 eV in rev-vdW-DF2 (3%). In the 38 quickest of 64 cases that were repeated whole, r²SCAN+rVV10's values differed by a median 0.013 eV (1%). But three of those searches ended with another path or site, and had values up to fourfold, or 1.5 eV, apart. RPBE has no dispersion term, so can put a state that dispersion binds, as it does a large adsorbed molecule, far too high. The methods' agreement is therefore also counted without it. A value “on a cluster” is a hybrid's on the slab, corrected to the named method on a cluster that is cut from it, and so isn't independent of that hybrid's."}, {"for": ["amorphous InGaZnO₄ with 6.9 OH per nm²", "hydroxylated monoclinic HfO₂(-111), with 2.3 terminal OH and 2.3 bridging OH per nm²", "hydroxylated wurtzite ZnO(0001), with 5.6 bridging OH per nm²", "hydroxylated α-Al₂O₃(0001), with 15.3 bridging OH per nm²"], "about": "Plane-wave PAW DFT on slabs in VASP 6.6.1, with no zero-point terms. A learned potential proposed the structures, r²SCAN+rVV10 converged them, and any other method is a single point on those. This sort of step missed our check against measurements. Against 4 measured apparent activation energies, of silanes with silica's OH and of water with Al–CH₃, with zero-point terms added, r²SCAN+rVV10 was off by 0.27 eV on average (31% of their mean size), and too low in 2. On the same structures the error was 0.26 eV (30%) in HSE06-D3(BJ), 0.28 eV (33%) in rev-vdW-DF2, 0.48 eV (56%) in RPBE. Of 5 differences over 0.3 eV between those cases, r²SCAN+rVV10 had the right sign in 3, and was off by 0.45 eV (55%) on average. One reference was measured in supercritical CO₂, and one is our slope through two measured rates. No barrier of a metal precursor, or on a nitride, was checked. As a rough test of energies, one molecule's ligand exchanges in r²SCAN+rVV10 released this share of a whole cycle's measured heat, which includes the film's condensation: 72% for Al₂O₃. These checks, and any counts of repeated searches, are from calculations in our DFT code, another code. On our DFT code's structures for 81 cases, VASP's barriers and energies differed from that code's by a mean 0.016 eV in r²SCAN+rVV10 (1.4% of their mean size), by 0.009 eV or less in HSE06-D3(BJ) and RPBE (under 1%), and by 0.031 eV in rev-vdW-DF2 (3%). In the 38 quickest of 64 cases that were repeated whole, r²SCAN+rVV10's values differed by a median 0.013 eV (1%). But three of those searches ended with another path or site, and had values up to fourfold, or 1.5 eV, apart. RPBE has no dispersion term, so can put a state that dispersion binds, as it does a large adsorbed molecule, far too high. The methods' agreement is therefore also counted without it."}, {"for": ["α-cristobalite SiO₂(101) with 4.9 single silanols per nm²"], "about": "Plane-wave PAW DFT on slabs in VASP 6.6.1, with no zero-point terms. A learned potential proposed the structures, r²SCAN+rVV10 converged them, and any other method is a single point on those. This sort of step missed our check against measurements. Against 4 measured apparent activation energies, of silanes with silica's OH and of water with Al–CH₃, with zero-point terms added, r²SCAN+rVV10 was off by 0.27 eV on average (31% of their mean size), and too low in 2. On the same structures the error was 0.26 eV (30%) in HSE06-D3(BJ), 0.28 eV (33%) in rev-vdW-DF2, 0.48 eV (56%) in RPBE. Of 5 differences over 0.3 eV between those cases, r²SCAN+rVV10 had the right sign in 3, and was off by 0.45 eV (55%) on average. One reference was measured in supercritical CO₂, and one is our slope through two measured rates. No barrier of a metal precursor, or on a nitride, was checked. As a rough test of energies, one molecule's ligand exchanges in r²SCAN+rVV10 released this share of a whole cycle's measured heat, which includes the film's condensation: 72% for Al₂O₃. These checks, and any counts of repeated searches, are from calculations in our DFT code, another code. On our DFT code's structures for 81 cases, VASP's barriers and energies differed from that code's by a mean 0.016 eV in r²SCAN+rVV10 (1.4% of their mean size), by 0.009 eV or less in HSE06-D3(BJ) and RPBE (under 1%), and by 0.031 eV in rev-vdW-DF2 (3%). In the 38 quickest of 64 cases that were repeated whole, r²SCAN+rVV10's values differed by a median 0.013 eV (1%). But three of those searches ended with another path or site, and had values up to fourfold, or 1.5 eV, apart. RPBE has no dispersion term, so can put a state that dispersion binds, as it does a large adsorbed molecule, far too high. The methods' agreement is therefore also counted without it. A value “on a cluster” is a hybrid's on the slab, corrected to the named method on a cluster that is cut from it, and so isn't independent of that hybrid's."}], "members": [{"member": "Si(100)-(2×1), with one H on each dimer atom", "r²SCAN+rVV10": 1.33, "CCSD(T) on a cluster": 1.6, "HSE06-D3(BJ)": 1.37, "rev-vdW-DF2": 1.21, "RPBE": 1.01, "ωB97M-V on a cluster": 1.65}, {"member": "amorphous InGaZnO₄ with 6.9 OH per nm²", "note": "No path was found."}, {"member": "hydroxylated monoclinic HfO₂(-111), with 2.3 terminal OH and 2.3 bridging OH per nm²", "note": "Its own record lists a doubt. Its largest rise ends at a product far above its lowest.", "r²SCAN+rVV10": 2.29, "HSE06-D3(BJ)": 2.38, "rev-vdW-DF2": 2.11, "RPBE": 2.11}, {"member": "hydroxylated wurtzite ZnO(0001), with 5.6 bridging OH per nm²", "note": "No path was found."}, {"member": "hydroxylated α-Al₂O₃(0001), with 15.3 bridging OH per nm²", "note": "Its own record lists a doubt. Its saddle is very loose, or another motion's.", "r²SCAN+rVV10": 1.61, "HSE06-D3(BJ)": 1.64, "rev-vdW-DF2": 1.51, "RPBE": 1.46}, {"member": "α-cristobalite SiO₂(101) with 4.9 single silanols per nm²", "r²SCAN+rVV10": 0.82, "CCSD(T) on a cluster": 0.95, "HSE06-D3(BJ)": 0.88, "rev-vdW-DF2": 0.76, "RPBE": 0.85, "ωB97M-V on a cluster": 0.94}], "agreement": {"margin": 0.03, "all methods but CCSD(T) on a cluster and RPBE and ωB97M-V on a cluster": {"on_each_member's_sign": {"agree": 4, "disagree": 0}, "on_each_pair's_order": {"agree": 6, "disagree": 0}}, "all methods": {"on_each_member's_sign": {"agree": 4, "disagree": 0}, "on_each_pair's_order": {"agree": 6, "disagree": 0}}, "HSE06-D3(BJ) against r²SCAN+rVV10": {"on_each_member's_sign": {"agree": 4, "disagree": 0}, "on_each_pair's_order": {"agree": 6, "disagree": 0}, "mean_difference": 0.055, "mean_absolute_difference_as_percent_of_the_mean_size": 3.6, "mean_absolute_difference_in_changes_between_members_as_percent_of_their_mean_size": 4.3}, "rev-vdW-DF2 against r²SCAN+rVV10": {"on_each_member's_sign": {"agree": 4, "disagree": 0}, "on_each_pair's_order": {"agree": 6, "disagree": 0}, "mean_difference": -0.115, "mean_absolute_difference_as_percent_of_the_mean_size": 7.6, "mean_absolute_difference_in_changes_between_members_as_percent_of_their_mean_size": 8.1}, "RPBE against r²SCAN+rVV10": {"on_each_member's_sign": {"agree": 4, "disagree": 0}, "on_each_pair's_order": {"agree": 6, "disagree": 0}, "mean_difference": -0.155, "mean_absolute_difference_as_percent_of_the_mean_size": 11.2, "mean_absolute_difference_in_changes_between_members_as_percent_of_their_mean_size": 23.0}, "CCSD(T) on a cluster against r²SCAN+rVV10": {"on_each_member's_sign": {"agree": 2, "disagree": 0}, "on_each_pair's_order": {"agree": 1, "disagree": 0}, "mean_difference": 0.2, "mean_absolute_difference_as_percent_of_the_mean_size": 18.6, "mean_absolute_difference_in_changes_between_members_as_percent_of_their_mean_size": 27.5}, "ωB97M-V on a cluster against r²SCAN+rVV10": {"on_each_member's_sign": {"agree": 2, "disagree": 0}, "on_each_pair's_order": {"agree": 1, "disagree": 0}, "mean_difference": 0.22, "mean_absolute_difference_as_percent_of_the_mean_size": 20.5, "mean_absolute_difference_in_changes_between_members_as_percent_of_their_mean_size": 39.2}}}, {"quantity": "the largest rise on the whole way from the reactants to the products, any desorption included, in eV", "methods_and_checks": [{"for": ["Si(100)-(2×1), with one H on each dimer atom"], "about": "Plane-wave PAW DFT on slabs in VASP 6.6.1, with no zero-point terms. A learned potential proposed the structures, r²SCAN+rVV10 converged them, and any other method is a single point on those. This sort of step hasn't been checked against measurements. Where 17 of our saddles' energies from the gas were set against experiments, mostly for small molecules on silicon and metals, r²SCAN+rVV10 was off by 0.38 eV on average (70% of their mean size), and too low in 16. On the same structures the error was 0.30 eV (55%) in rev-vdW-DF2, 0.28 eV (51%) in RPBE. These checks, and any counts of repeated searches, are from calculations in our DFT code, another code. On our DFT code's structures for 81 cases, VASP's barriers and energies differed from that code's by a mean 0.016 eV in r²SCAN+rVV10 (1.4% of their mean size), by 0.009 eV or less in HSE06-D3(BJ) and RPBE (under 1%), and by 0.031 eV in rev-vdW-DF2 (3%). In the 38 quickest of 64 cases that were repeated whole, r²SCAN+rVV10's values differed by a median 0.013 eV (1%). But three of those searches ended with another path or site, and had values up to fourfold, or 1.5 eV, apart. RPBE has no dispersion term, so can put a state that dispersion binds, as it does a large adsorbed molecule, far too high. The methods' agreement is therefore also counted without it. A value “on a cluster” is a hybrid's on the slab, corrected to the named method on a cluster that is cut from it, and so isn't independent of that hybrid's."}, {"for": ["amorphous InGaZnO₄ with 6.9 OH per nm²", "hydroxylated monoclinic HfO₂(-111), with 2.3 terminal OH and 2.3 bridging OH per nm²", "hydroxylated wurtzite ZnO(0001), with 5.6 bridging OH per nm²", "hydroxylated α-Al₂O₃(0001), with 15.3 bridging OH per nm²"], "about": "Plane-wave PAW DFT on slabs in VASP 6.6.1, with no zero-point terms. A learned potential proposed the structures, r²SCAN+rVV10 converged them, and any other method is a single point on those. This sort of step missed our check against measurements. Against 4 measured apparent activation energies, of silanes with silica's OH and of water with Al–CH₃, with zero-point terms added, r²SCAN+rVV10 was off by 0.27 eV on average (31% of their mean size), and too low in 2. On the same structures the error was 0.26 eV (30%) in HSE06-D3(BJ), 0.28 eV (33%) in rev-vdW-DF2, 0.48 eV (56%) in RPBE. Of 5 differences over 0.3 eV between those cases, r²SCAN+rVV10 had the right sign in 3, and was off by 0.45 eV (55%) on average. One reference was measured in supercritical CO₂, and one is our slope through two measured rates. No barrier of a metal precursor, or on a nitride, was checked. As a rough test of energies, one molecule's ligand exchanges in r²SCAN+rVV10 released this share of a whole cycle's measured heat, which includes the film's condensation: 72% for Al₂O₃. These checks, and any counts of repeated searches, are from calculations in our DFT code, another code. On our DFT code's structures for 81 cases, VASP's barriers and energies differed from that code's by a mean 0.016 eV in r²SCAN+rVV10 (1.4% of their mean size), by 0.009 eV or less in HSE06-D3(BJ) and RPBE (under 1%), and by 0.031 eV in rev-vdW-DF2 (3%). In the 38 quickest of 64 cases that were repeated whole, r²SCAN+rVV10's values differed by a median 0.013 eV (1%). But three of those searches ended with another path or site, and had values up to fourfold, or 1.5 eV, apart. RPBE has no dispersion term, so can put a state that dispersion binds, as it does a large adsorbed molecule, far too high. The methods' agreement is therefore also counted without it."}, {"for": ["α-cristobalite SiO₂(101) with 4.9 single silanols per nm²"], "about": "Plane-wave PAW DFT on slabs in VASP 6.6.1, with no zero-point terms. A learned potential proposed the structures, r²SCAN+rVV10 converged them, and any other method is a single point on those. This sort of step missed our check against measurements. Against 4 measured apparent activation energies, of silanes with silica's OH and of water with Al–CH₃, with zero-point terms added, r²SCAN+rVV10 was off by 0.27 eV on average (31% of their mean size), and too low in 2. On the same structures the error was 0.26 eV (30%) in HSE06-D3(BJ), 0.28 eV (33%) in rev-vdW-DF2, 0.48 eV (56%) in RPBE. Of 5 differences over 0.3 eV between those cases, r²SCAN+rVV10 had the right sign in 3, and was off by 0.45 eV (55%) on average. One reference was measured in supercritical CO₂, and one is our slope through two measured rates. No barrier of a metal precursor, or on a nitride, was checked. As a rough test of energies, one molecule's ligand exchanges in r²SCAN+rVV10 released this share of a whole cycle's measured heat, which includes the film's condensation: 72% for Al₂O₃. These checks, and any counts of repeated searches, are from calculations in our DFT code, another code. On our DFT code's structures for 81 cases, VASP's barriers and energies differed from that code's by a mean 0.016 eV in r²SCAN+rVV10 (1.4% of their mean size), by 0.009 eV or less in HSE06-D3(BJ) and RPBE (under 1%), and by 0.031 eV in rev-vdW-DF2 (3%). In the 38 quickest of 64 cases that were repeated whole, r²SCAN+rVV10's values differed by a median 0.013 eV (1%). But three of those searches ended with another path or site, and had values up to fourfold, or 1.5 eV, apart. RPBE has no dispersion term, so can put a state that dispersion binds, as it does a large adsorbed molecule, far too high. The methods' agreement is therefore also counted without it. A value “on a cluster” is a hybrid's on the slab, corrected to the named method on a cluster that is cut from it, and so isn't independent of that hybrid's."}], "members": [{"member": "Si(100)-(2×1), with one H on each dimer atom", "r²SCAN+rVV10": 1.33, "CCSD(T) on a cluster": 1.6, "HSE06-D3(BJ)": 1.37, "rev-vdW-DF2": 1.21, "RPBE": 1.35, "ωB97M-V on a cluster": 1.65}, {"member": "amorphous InGaZnO₄ with 6.9 OH per nm²", "note": "No path was found."}, {"member": "hydroxylated monoclinic HfO₂(-111), with 2.3 terminal OH and 2.3 bridging OH per nm²", "note": "Its own record lists a doubt. Its largest rise ends at a product far above its lowest.", "r²SCAN+rVV10": 2.94, "HSE06-D3(BJ)": 3.0, "rev-vdW-DF2": 2.63, "RPBE": 2.11}, {"member": "hydroxylated wurtzite ZnO(0001), with 5.6 bridging OH per nm²", "note": "No path was found."}, {"member": "hydroxylated α-Al₂O₃(0001), with 15.3 bridging OH per nm²", "note": "Its own record lists a doubt.", "r²SCAN+rVV10": 2.0, "HSE06-D3(BJ)": 2.0, "rev-vdW-DF2": 1.82, "RPBE": 1.47}, {"member": "α-cristobalite SiO₂(101) with 4.9 single silanols per nm²", "r²SCAN+rVV10": 1.47, "CCSD(T) on a cluster": 1.38, "HSE06-D3(BJ)": 1.44, "rev-vdW-DF2": 1.3, "RPBE": 0.95, "ωB97M-V on a cluster": 1.41}], "agreement": {"margin": 0.03, "all methods but CCSD(T) on a cluster and RPBE and ωB97M-V on a cluster": {"on_each_member's_sign": {"agree": 4, "disagree": 0}, "on_each_pair's_order": {"agree": 6, "disagree": 0}}, "all methods": {"on_each_member's_sign": {"agree": 4, "disagree": 0}, "on_each_pair's_order": {"agree": 5, "disagree": 1}}, "HSE06-D3(BJ) against r²SCAN+rVV10": {"on_each_member's_sign": {"agree": 4, "disagree": 0}, "on_each_pair's_order": {"agree": 6, "disagree": 0}, "mean_difference": 0.0175, "mean_absolute_difference_as_percent_of_the_mean_size": 1.7, "mean_absolute_difference_in_changes_between_members_as_percent_of_their_mean_size": 5.8}, "rev-vdW-DF2 against r²SCAN+rVV10": {"on_each_member's_sign": {"agree": 4, "disagree": 0}, "on_each_pair's_order": {"agree": 6, "disagree": 0}, "mean_difference": -0.195, "mean_absolute_difference_as_percent_of_the_mean_size": 10.1, "mean_absolute_difference_in_changes_between_members_as_percent_of_their_mean_size": 10.8}, "RPBE against r²SCAN+rVV10": {"on_each_member's_sign": {"agree": 4, "disagree": 0}, "on_each_pair's_order": {"agree": 5, "disagree": 1}, "mean_difference": -0.465, "mean_absolute_difference_as_percent_of_the_mean_size": 24.5, "mean_absolute_difference_in_changes_between_members_as_percent_of_their_mean_size": 47.8}, "CCSD(T) on a cluster against r²SCAN+rVV10": {"on_each_member's_sign": {"agree": 2, "disagree": 0}, "on_each_pair's_order": {"agree": 0, "disagree": 1}, "mean_difference": 0.09, "mean_absolute_difference_as_percent_of_the_mean_size": 12.9, "mean_absolute_difference_in_changes_between_members_as_percent_of_their_mean_size": 257.1}, "ωB97M-V on a cluster against r²SCAN+rVV10": {"on_each_member's_sign": {"agree": 2, "disagree": 0}, "on_each_pair's_order": {"agree": 0, "disagree": 1}, "mean_difference": 0.13, "mean_absolute_difference_as_percent_of_the_mean_size": 13.6, "mean_absolute_difference_in_changes_between_members_as_percent_of_their_mean_size": 271.4}}}, {"quantity": "the saddle's energy from the gas, in eV", "methods_and_checks": [{"for": ["Si(100)-(2×1), with one H on each dimer atom"], "about": "Plane-wave PAW DFT on slabs in VASP 6.6.1, with no zero-point terms. A learned potential proposed the structures, r²SCAN+rVV10 converged them, and any other method is a single point on those. This sort of step hasn't been checked against measurements. Where 17 of our saddles' energies from the gas were set against experiments, mostly for small molecules on silicon and metals, r²SCAN+rVV10 was off by 0.38 eV on average (70% of their mean size), and too low in 16. On the same structures the error was 0.30 eV (55%) in rev-vdW-DF2, 0.28 eV (51%) in RPBE. These checks, and any counts of repeated searches, are from calculations in our DFT code, another code. On our DFT code's structures for 81 cases, VASP's barriers and energies differed from that code's by a mean 0.016 eV in r²SCAN+rVV10 (1.4% of their mean size), by 0.009 eV or less in HSE06-D3(BJ) and RPBE (under 1%), and by 0.031 eV in rev-vdW-DF2 (3%). In the 38 quickest of 64 cases that were repeated whole, r²SCAN+rVV10's values differed by a median 0.013 eV (1%). But three of those searches ended with another path or site, and had values up to fourfold, or 1.5 eV, apart. RPBE has no dispersion term, so can put a state that dispersion binds, as it does a large adsorbed molecule, far too high. The methods' agreement is therefore also counted without it. A value “on a cluster” is a hybrid's on the slab, corrected to the named method on a cluster that is cut from it, and so isn't independent of that hybrid's."}, {"for": ["amorphous InGaZnO₄ with 6.9 OH per nm²", "hydroxylated monoclinic HfO₂(-111), with 2.3 terminal OH and 2.3 bridging OH per nm²", "hydroxylated wurtzite ZnO(0001), with 5.6 bridging OH per nm²", "hydroxylated α-Al₂O₃(0001), with 15.3 bridging OH per nm²"], "about": "Plane-wave PAW DFT on slabs in VASP 6.6.1, with no zero-point terms. A learned potential proposed the structures, r²SCAN+rVV10 converged them, and any other method is a single point on those. This sort of step missed our check against measurements. Against 4 measured apparent activation energies, of silanes with silica's OH and of water with Al–CH₃, with zero-point terms added, r²SCAN+rVV10 was off by 0.27 eV on average (31% of their mean size), and too low in 2. On the same structures the error was 0.26 eV (30%) in HSE06-D3(BJ), 0.28 eV (33%) in rev-vdW-DF2, 0.48 eV (56%) in RPBE. Of 5 differences over 0.3 eV between those cases, r²SCAN+rVV10 had the right sign in 3, and was off by 0.45 eV (55%) on average. One reference was measured in supercritical CO₂, and one is our slope through two measured rates. No barrier of a metal precursor, or on a nitride, was checked. As a rough test of energies, one molecule's ligand exchanges in r²SCAN+rVV10 released this share of a whole cycle's measured heat, which includes the film's condensation: 72% for Al₂O₃. These checks, and any counts of repeated searches, are from calculations in our DFT code, another code. On our DFT code's structures for 81 cases, VASP's barriers and energies differed from that code's by a mean 0.016 eV in r²SCAN+rVV10 (1.4% of their mean size), by 0.009 eV or less in HSE06-D3(BJ) and RPBE (under 1%), and by 0.031 eV in rev-vdW-DF2 (3%). In the 38 quickest of 64 cases that were repeated whole, r²SCAN+rVV10's values differed by a median 0.013 eV (1%). But three of those searches ended with another path or site, and had values up to fourfold, or 1.5 eV, apart. RPBE has no dispersion term, so can put a state that dispersion binds, as it does a large adsorbed molecule, far too high. The methods' agreement is therefore also counted without it."}, {"for": ["α-cristobalite SiO₂(101) with 4.9 single silanols per nm²"], "about": "Plane-wave PAW DFT on slabs in VASP 6.6.1, with no zero-point terms. A learned potential proposed the structures, r²SCAN+rVV10 converged them, and any other method is a single point on those. This sort of step missed our check against measurements. Against 4 measured apparent activation energies, of silanes with silica's OH and of water with Al–CH₃, with zero-point terms added, r²SCAN+rVV10 was off by 0.27 eV on average (31% of their mean size), and too low in 2. On the same structures the error was 0.26 eV (30%) in HSE06-D3(BJ), 0.28 eV (33%) in rev-vdW-DF2, 0.48 eV (56%) in RPBE. Of 5 differences over 0.3 eV between those cases, r²SCAN+rVV10 had the right sign in 3, and was off by 0.45 eV (55%) on average. One reference was measured in supercritical CO₂, and one is our slope through two measured rates. No barrier of a metal precursor, or on a nitride, was checked. As a rough test of energies, one molecule's ligand exchanges in r²SCAN+rVV10 released this share of a whole cycle's measured heat, which includes the film's condensation: 72% for Al₂O₃. These checks, and any counts of repeated searches, are from calculations in our DFT code, another code. On our DFT code's structures for 81 cases, VASP's barriers and energies differed from that code's by a mean 0.016 eV in r²SCAN+rVV10 (1.4% of their mean size), by 0.009 eV or less in HSE06-D3(BJ) and RPBE (under 1%), and by 0.031 eV in rev-vdW-DF2 (3%). In the 38 quickest of 64 cases that were repeated whole, r²SCAN+rVV10's values differed by a median 0.013 eV (1%). But three of those searches ended with another path or site, and had values up to fourfold, or 1.5 eV, apart. RPBE has no dispersion term, so can put a state that dispersion binds, as it does a large adsorbed molecule, far too high. The methods' agreement is therefore also counted without it. A value “on a cluster” is a hybrid's on the slab, corrected to the named method on a cluster that is cut from it, and so isn't independent of that hybrid's."}], "members": [{"member": "Si(100)-(2×1), with one H on each dimer atom", "r²SCAN+rVV10": 0.77, "CCSD(T) on a cluster": 0.99, "HSE06-D3(BJ)": 0.74, "rev-vdW-DF2": 0.78, "RPBE": 1.35, "ωB97M-V on a cluster": 1.08}, {"member": "amorphous InGaZnO₄ with 6.9 OH per nm²", "note": "No path was found."}, {"member": "hydroxylated monoclinic HfO₂(-111), with 2.3 terminal OH and 2.3 bridging OH per nm²", "note": "Its own record lists a doubt. Its largest rise ends at a product far above its lowest.", "r²SCAN+rVV10": -0.35, "HSE06-D3(BJ)": -0.29, "rev-vdW-DF2": -0.01, "RPBE": 1.25}, {"member": "hydroxylated wurtzite ZnO(0001), with 5.6 bridging OH per nm²", "note": "No path was found."}, {"member": "hydroxylated α-Al₂O₃(0001), with 15.3 bridging OH per nm²", "note": "Its own record lists a doubt. Its saddle is very loose, or another motion's.", "r²SCAN+rVV10": -0.32, "HSE06-D3(BJ)": -0.35, "rev-vdW-DF2": -0.1, "RPBE": 0.8}, {"member": "α-cristobalite SiO₂(101) with 4.9 single silanols per nm²", "r²SCAN+rVV10": -0.58, "CCSD(T) on a cluster": -0.54, "HSE06-D3(BJ)": -0.48, "rev-vdW-DF2": -0.33, "RPBE": 0.5, "ωB97M-V on a cluster": -0.43}], "agreement": {"margin": 0.03, "all methods but CCSD(T) on a cluster and RPBE and ωB97M-V on a cluster": {"on_each_member's_sign": {"agree": 3, "disagree": 0, "too_close_to_tell": 1}, "on_each_pair's_order": {"agree": 5, "disagree": 0, "too_close_to_tell": 1}}, "all methods": {"on_each_member's_sign": {"agree": 1, "disagree": 3}, "on_each_pair's_order": {"agree": 5, "disagree": 0, "too_close_to_tell": 1}}, "HSE06-D3(BJ) against r²SCAN+rVV10": {"on_each_member's_sign": {"agree": 4, "disagree": 0}, "on_each_pair's_order": {"agree": 5, "disagree": 0, "too_close_to_tell": 1}, "mean_difference": 0.025, "mean_absolute_difference_as_percent_of_the_mean_size": 10.9, "mean_absolute_difference_in_changes_between_members_as_percent_of_their_mean_size": 11.8}, "rev-vdW-DF2 against r²SCAN+rVV10": {"on_each_member's_sign": {"agree": 3, "disagree": 0, "too_close_to_tell": 1}, "on_each_pair's_order": {"agree": 5, "disagree": 0, "too_close_to_tell": 1}, "mean_difference": 0.205, "mean_absolute_difference_as_percent_of_the_mean_size": 40.6, "mean_absolute_difference_in_changes_between_members_as_percent_of_their_mean_size": 25.0}, "RPBE against r²SCAN+rVV10": {"on_each_member's_sign": {"agree": 1, "disagree": 3}, "on_each_pair's_order": {"agree": 5, "disagree": 0, "too_close_to_tell": 1}, "mean_difference": 1.1, "mean_absolute_difference_as_percent_of_the_mean_size": 216.8, "mean_absolute_difference_in_changes_between_members_as_percent_of_their_mean_size": 76.0}, "CCSD(T) on a cluster against r²SCAN+rVV10": {"on_each_member's_sign": {"agree": 2, "disagree": 0}, "on_each_pair's_order": {"agree": 1, "disagree": 0}, "mean_difference": 0.13, "mean_absolute_difference_as_percent_of_the_mean_size": 19.3, "mean_absolute_difference_in_changes_between_members_as_percent_of_their_mean_size": 13.3}, "ωB97M-V on a cluster against r²SCAN+rVV10": {"on_each_member's_sign": {"agree": 2, "disagree": 0}, "on_each_pair's_order": {"agree": 1, "disagree": 0}, "mean_difference": 0.23, "mean_absolute_difference_as_percent_of_the_mean_size": 34.1, "mean_absolute_difference_in_changes_between_members_as_percent_of_their_mean_size": 11.9}}}, {"quantity": "the adsorption energy, in eV", "methods_and_checks": [{"for": ["Si(100)-(2×1), with one H on each dimer atom"], "about": "Plane-wave PAW DFT on slabs in VASP 6.6.1, with no zero-point terms. A learned potential proposed the structures, r²SCAN+rVV10 converged them, and any other method is a single point on those. This sort of step hasn't been checked against measurements. Where 17 of our saddles' energies from the gas were set against experiments, mostly for small molecules on silicon and metals, r²SCAN+rVV10 was off by 0.38 eV on average (70% of their mean size), and too low in 16. On the same structures the error was 0.30 eV (55%) in rev-vdW-DF2, 0.28 eV (51%) in RPBE. These checks, and any counts of repeated searches, are from calculations in our DFT code, another code. On our DFT code's structures for 81 cases, VASP's barriers and energies differed from that code's by a mean 0.016 eV in r²SCAN+rVV10 (1.4% of their mean size), by 0.009 eV or less in HSE06-D3(BJ) and RPBE (under 1%), and by 0.031 eV in rev-vdW-DF2 (3%). In the 38 quickest of 64 cases that were repeated whole, r²SCAN+rVV10's values differed by a median 0.013 eV (1%). But three of those searches ended with another path or site, and had values up to fourfold, or 1.5 eV, apart. RPBE has no dispersion term, so can put a state that dispersion binds, as it does a large adsorbed molecule, far too high. The methods' agreement is therefore also counted without it. A value “on a cluster” is a hybrid's on the slab, corrected to the named method on a cluster that is cut from it, and so isn't independent of that hybrid's."}, {"for": ["amorphous InGaZnO₄ with 6.9 OH per nm²", "hydroxylated monoclinic HfO₂(-111), with 2.3 terminal OH and 2.3 bridging OH per nm²", "hydroxylated wurtzite ZnO(0001), with 5.6 bridging OH per nm²", "hydroxylated α-Al₂O₃(0001), with 15.3 bridging OH per nm²"], "about": "Plane-wave PAW DFT on slabs in VASP 6.6.1, with no zero-point terms. A learned potential proposed the structures, r²SCAN+rVV10 converged them, and any other method is a single point on those. This sort of step missed our check against measurements. Against 4 measured apparent activation energies, of silanes with silica's OH and of water with Al–CH₃, with zero-point terms added, r²SCAN+rVV10 was off by 0.27 eV on average (31% of their mean size), and too low in 2. On the same structures the error was 0.26 eV (30%) in HSE06-D3(BJ), 0.28 eV (33%) in rev-vdW-DF2, 0.48 eV (56%) in RPBE. Of 5 differences over 0.3 eV between those cases, r²SCAN+rVV10 had the right sign in 3, and was off by 0.45 eV (55%) on average. One reference was measured in supercritical CO₂, and one is our slope through two measured rates. No barrier of a metal precursor, or on a nitride, was checked. As a rough test of energies, one molecule's ligand exchanges in r²SCAN+rVV10 released this share of a whole cycle's measured heat, which includes the film's condensation: 72% for Al₂O₃. These checks, and any counts of repeated searches, are from calculations in our DFT code, another code. On our DFT code's structures for 81 cases, VASP's barriers and energies differed from that code's by a mean 0.016 eV in r²SCAN+rVV10 (1.4% of their mean size), by 0.009 eV or less in HSE06-D3(BJ) and RPBE (under 1%), and by 0.031 eV in rev-vdW-DF2 (3%). In the 38 quickest of 64 cases that were repeated whole, r²SCAN+rVV10's values differed by a median 0.013 eV (1%). But three of those searches ended with another path or site, and had values up to fourfold, or 1.5 eV, apart. RPBE has no dispersion term, so can put a state that dispersion binds, as it does a large adsorbed molecule, far too high. The methods' agreement is therefore also counted without it."}, {"for": ["α-cristobalite SiO₂(101) with 4.9 single silanols per nm²"], "about": "Plane-wave PAW DFT on slabs in VASP 6.6.1, with no zero-point terms. A learned potential proposed the structures, r²SCAN+rVV10 converged them, and any other method is a single point on those. This sort of step missed our check against measurements. Against 4 measured apparent activation energies, of silanes with silica's OH and of water with Al–CH₃, with zero-point terms added, r²SCAN+rVV10 was off by 0.27 eV on average (31% of their mean size), and too low in 2. On the same structures the error was 0.26 eV (30%) in HSE06-D3(BJ), 0.28 eV (33%) in rev-vdW-DF2, 0.48 eV (56%) in RPBE. Of 5 differences over 0.3 eV between those cases, r²SCAN+rVV10 had the right sign in 3, and was off by 0.45 eV (55%) on average. One reference was measured in supercritical CO₂, and one is our slope through two measured rates. No barrier of a metal precursor, or on a nitride, was checked. As a rough test of energies, one molecule's ligand exchanges in r²SCAN+rVV10 released this share of a whole cycle's measured heat, which includes the film's condensation: 72% for Al₂O₃. These checks, and any counts of repeated searches, are from calculations in our DFT code, another code. On our DFT code's structures for 81 cases, VASP's barriers and energies differed from that code's by a mean 0.016 eV in r²SCAN+rVV10 (1.4% of their mean size), by 0.009 eV or less in HSE06-D3(BJ) and RPBE (under 1%), and by 0.031 eV in rev-vdW-DF2 (3%). In the 38 quickest of 64 cases that were repeated whole, r²SCAN+rVV10's values differed by a median 0.013 eV (1%). But three of those searches ended with another path or site, and had values up to fourfold, or 1.5 eV, apart. RPBE has no dispersion term, so can put a state that dispersion binds, as it does a large adsorbed molecule, far too high. The methods' agreement is therefore also counted without it. A value “on a cluster” is a hybrid's on the slab, corrected to the named method on a cluster that is cut from it, and so isn't independent of that hybrid's."}], "members": [{"member": "Si(100)-(2×1), with one H on each dimer atom", "r²SCAN+rVV10": -0.56, "CCSD(T) on a cluster": -0.61, "HSE06-D3(BJ)": -0.63, "rev-vdW-DF2": -0.43, "RPBE": 0.34, "ωB97M-V on a cluster": -0.57}, {"member": "amorphous InGaZnO₄ with 6.9 OH per nm²", "note": "It lies at whichever site of one amorphous patch its own search chose, so a difference from another member can be that of their sites.", "r²SCAN+rVV10": -2.32, "HSE06-D3(BJ)": -2.16, "rev-vdW-DF2": -1.82, "RPBE": -0.53}, {"member": "hydroxylated monoclinic HfO₂(-111), with 2.3 terminal OH and 2.3 bridging OH per nm²", "note": "Its own record lists a doubt. Its largest rise ends at a product far above its lowest.", "r²SCAN+rVV10": -2.64, "HSE06-D3(BJ)": -2.67, "rev-vdW-DF2": -2.12, "RPBE": -0.86}, {"member": "hydroxylated wurtzite ZnO(0001), with 5.6 bridging OH per nm²", "note": "In its adsorbed state a bond of the surface's own has already changed.", "r²SCAN+rVV10": -2.81, "HSE06-D3(BJ)": -2.97, "rev-vdW-DF2": -2.42, "RPBE": -1.76}, {"member": "hydroxylated α-Al₂O₃(0001), with 15.3 bridging OH per nm²", "note": "Its own record lists a doubt.", "r²SCAN+rVV10": -1.93, "HSE06-D3(BJ)": -1.99, "rev-vdW-DF2": -1.62, "RPBE": -0.65}, {"member": "α-cristobalite SiO₂(101) with 4.9 single silanols per nm²", "r²SCAN+rVV10": -1.4, "CCSD(T) on a cluster": -1.49, "HSE06-D3(BJ)": -1.36, "rev-vdW-DF2": -1.09, "RPBE": -0.35, "ωB97M-V on a cluster": -1.37}], "agreement": {"margin": 0.03, "all methods but CCSD(T) on a cluster and RPBE and ωB97M-V on a cluster": {"on_each_member's_sign": {"agree": 6, "disagree": 0}, "on_each_pair's_order": {"agree": 15, "disagree": 0}}, "all methods": {"on_each_member's_sign": {"agree": 5, "disagree": 1}, "on_each_pair's_order": {"agree": 14, "disagree": 1}}, "HSE06-D3(BJ) against r²SCAN+rVV10": {"on_each_member's_sign": {"agree": 6, "disagree": 0}, "on_each_pair's_order": {"agree": 15, "disagree": 0}, "mean_difference": -0.02, "mean_absolute_difference_as_percent_of_the_mean_size": 4.5, "mean_absolute_difference_in_changes_between_members_as_percent_of_their_mean_size": 12.8}, "rev-vdW-DF2 against r²SCAN+rVV10": {"on_each_member's_sign": {"agree": 6, "disagree": 0}, "on_each_pair's_order": {"agree": 15, "disagree": 0}, "mean_difference": 0.36, "mean_absolute_difference_as_percent_of_the_mean_size": 18.5, "mean_absolute_difference_in_changes_between_members_as_percent_of_their_mean_size": 16.9}, "RPBE against r²SCAN+rVV10": {"on_each_member's_sign": {"agree": 5, "disagree": 1}, "on_each_pair's_order": {"agree": 14, "disagree": 1}, "mean_difference": 1.31, "mean_absolute_difference_as_percent_of_the_mean_size": 67.3, "mean_absolute_difference_in_changes_between_members_as_percent_of_their_mean_size": 44.7}, "CCSD(T) on a cluster against r²SCAN+rVV10": {"on_each_member's_sign": {"agree": 2, "disagree": 0}, "on_each_pair's_order": {"agree": 1, "disagree": 0}, "mean_difference": -0.07, "mean_absolute_difference_as_percent_of_the_mean_size": 7.1, "mean_absolute_difference_in_changes_between_members_as_percent_of_their_mean_size": 4.8}, "ωB97M-V on a cluster against r²SCAN+rVV10": {"on_each_member's_sign": {"agree": 2, "disagree": 0}, "on_each_pair's_order": {"agree": 1, "disagree": 0}, "mean_difference": 0.01, "mean_absolute_difference_as_percent_of_the_mean_size": 2.0, "mean_absolute_difference_in_changes_between_members_as_percent_of_their_mean_size": 4.8}}}, {"quantity": "the reaction energy, in eV", "methods_and_checks": [{"for": ["Si(100)-(2×1), with one H on each dimer atom"], "about": "Plane-wave PAW DFT on slabs in VASP 6.6.1, with no zero-point terms. A learned potential proposed the structures, r²SCAN+rVV10 converged them, and any other method is a single point on those. This sort of step hasn't been checked against measurements. Where 17 of our saddles' energies from the gas were set against experiments, mostly for small molecules on silicon and metals, r²SCAN+rVV10 was off by 0.38 eV on average (70% of their mean size), and too low in 16. On the same structures the error was 0.30 eV (55%) in rev-vdW-DF2, 0.28 eV (51%) in RPBE. These checks, and any counts of repeated searches, are from calculations in our DFT code, another code. On our DFT code's structures for 81 cases, VASP's barriers and energies differed from that code's by a mean 0.016 eV in r²SCAN+rVV10 (1.4% of their mean size), by 0.009 eV or less in HSE06-D3(BJ) and RPBE (under 1%), and by 0.031 eV in rev-vdW-DF2 (3%). In the 38 quickest of 64 cases that were repeated whole, r²SCAN+rVV10's values differed by a median 0.013 eV (1%). But three of those searches ended with another path or site, and had values up to fourfold, or 1.5 eV, apart. RPBE has no dispersion term, so can put a state that dispersion binds, as it does a large adsorbed molecule, far too high. The methods' agreement is therefore also counted without it. A value “on a cluster” is a hybrid's on the slab, corrected to the named method on a cluster that is cut from it, and so isn't independent of that hybrid's."}, {"for": ["amorphous InGaZnO₄ with 6.9 OH per nm²", "hydroxylated monoclinic HfO₂(-111), with 2.3 terminal OH and 2.3 bridging OH per nm²", "hydroxylated wurtzite ZnO(0001), with 5.6 bridging OH per nm²", "hydroxylated α-Al₂O₃(0001), with 15.3 bridging OH per nm²"], "about": "Plane-wave PAW DFT on slabs in VASP 6.6.1, with no zero-point terms. A learned potential proposed the structures, r²SCAN+rVV10 converged them, and any other method is a single point on those. This sort of step missed our check against measurements. Against 4 measured apparent activation energies, of silanes with silica's OH and of water with Al–CH₃, with zero-point terms added, r²SCAN+rVV10 was off by 0.27 eV on average (31% of their mean size), and too low in 2. On the same structures the error was 0.26 eV (30%) in HSE06-D3(BJ), 0.28 eV (33%) in rev-vdW-DF2, 0.48 eV (56%) in RPBE. Of 5 differences over 0.3 eV between those cases, r²SCAN+rVV10 had the right sign in 3, and was off by 0.45 eV (55%) on average. One reference was measured in supercritical CO₂, and one is our slope through two measured rates. No barrier of a metal precursor, or on a nitride, was checked. As a rough test of energies, one molecule's ligand exchanges in r²SCAN+rVV10 released this share of a whole cycle's measured heat, which includes the film's condensation: 72% for Al₂O₃. These checks, and any counts of repeated searches, are from calculations in our DFT code, another code. On our DFT code's structures for 81 cases, VASP's barriers and energies differed from that code's by a mean 0.016 eV in r²SCAN+rVV10 (1.4% of their mean size), by 0.009 eV or less in HSE06-D3(BJ) and RPBE (under 1%), and by 0.031 eV in rev-vdW-DF2 (3%). In the 38 quickest of 64 cases that were repeated whole, r²SCAN+rVV10's values differed by a median 0.013 eV (1%). But three of those searches ended with another path or site, and had values up to fourfold, or 1.5 eV, apart. RPBE has no dispersion term, so can put a state that dispersion binds, as it does a large adsorbed molecule, far too high. The methods' agreement is therefore also counted without it."}, {"for": ["α-cristobalite SiO₂(101) with 4.9 single silanols per nm²"], "about": "Plane-wave PAW DFT on slabs in VASP 6.6.1, with no zero-point terms. A learned potential proposed the structures, r²SCAN+rVV10 converged them, and any other method is a single point on those. This sort of step missed our check against measurements. Against 4 measured apparent activation energies, of silanes with silica's OH and of water with Al–CH₃, with zero-point terms added, r²SCAN+rVV10 was off by 0.27 eV on average (31% of their mean size), and too low in 2. On the same structures the error was 0.26 eV (30%) in HSE06-D3(BJ), 0.28 eV (33%) in rev-vdW-DF2, 0.48 eV (56%) in RPBE. Of 5 differences over 0.3 eV between those cases, r²SCAN+rVV10 had the right sign in 3, and was off by 0.45 eV (55%) on average. One reference was measured in supercritical CO₂, and one is our slope through two measured rates. No barrier of a metal precursor, or on a nitride, was checked. As a rough test of energies, one molecule's ligand exchanges in r²SCAN+rVV10 released this share of a whole cycle's measured heat, which includes the film's condensation: 72% for Al₂O₃. These checks, and any counts of repeated searches, are from calculations in our DFT code, another code. On our DFT code's structures for 81 cases, VASP's barriers and energies differed from that code's by a mean 0.016 eV in r²SCAN+rVV10 (1.4% of their mean size), by 0.009 eV or less in HSE06-D3(BJ) and RPBE (under 1%), and by 0.031 eV in rev-vdW-DF2 (3%). In the 38 quickest of 64 cases that were repeated whole, r²SCAN+rVV10's values differed by a median 0.013 eV (1%). But three of those searches ended with another path or site, and had values up to fourfold, or 1.5 eV, apart. RPBE has no dispersion term, so can put a state that dispersion binds, as it does a large adsorbed molecule, far too high. The methods' agreement is therefore also counted without it. A value “on a cluster” is a hybrid's on the slab, corrected to the named method on a cluster that is cut from it, and so isn't independent of that hybrid's."}], "members": [{"member": "Si(100)-(2×1), with one H on each dimer atom", "r²SCAN+rVV10": 0.45, "CCSD(T) on a cluster": 0.4, "HSE06-D3(BJ)": 0.32, "rev-vdW-DF2": 0.37, "RPBE": 0.51, "ωB97M-V on a cluster": 0.42}, {"member": "amorphous InGaZnO₄ with 6.9 OH per nm²", "note": "It lies at whichever site of one amorphous patch its own search chose, so a difference from another member can be that of their sites.", "r²SCAN+rVV10": -0.28, "HSE06-D3(BJ)": -0.28, "rev-vdW-DF2": -0.14, "RPBE": 0.47}, {"member": "hydroxylated monoclinic HfO₂(-111), with 2.3 terminal OH and 2.3 bridging OH per nm²", "note": "Its own record lists a doubt. Its largest rise ends at a product far above its lowest.", "r²SCAN+rVV10": -0.23, "HSE06-D3(BJ)": -0.23, "rev-vdW-DF2": 0.01, "RPBE": 0.65}, {"member": "hydroxylated wurtzite ZnO(0001), with 5.6 bridging OH per nm²", "r²SCAN+rVV10": -0.12, "HSE06-D3(BJ)": -0.11, "rev-vdW-DF2": 0.04, "RPBE": 0.61}, {"member": "hydroxylated α-Al₂O₃(0001), with 15.3 bridging OH per nm²", "note": "Its own record lists a doubt.", "r²SCAN+rVV10": -0.33, "HSE06-D3(BJ)": -0.37, "rev-vdW-DF2": -0.08, "RPBE": 0.53}, {"member": "α-cristobalite SiO₂(101) with 4.9 single silanols per nm²", "r²SCAN+rVV10": 0.07, "CCSD(T) on a cluster": -0.11, "HSE06-D3(BJ)": 0.08, "rev-vdW-DF2": 0.21, "RPBE": 0.6, "ωB97M-V on a cluster": 0.04}], "agreement": {"margin": 0.03, "all methods but CCSD(T) on a cluster and RPBE and ωB97M-V on a cluster": {"on_each_member's_sign": {"agree": 4, "disagree": 1, "too_close_to_tell": 1}, "on_each_pair's_order": {"agree": 13, "disagree": 1, "too_close_to_tell": 1}}, "all methods": {"on_each_member's_sign": {"agree": 1, "disagree": 5}, "on_each_pair's_order": {"agree": 7, "disagree": 6, "too_close_to_tell": 2}}, "HSE06-D3(BJ) against r²SCAN+rVV10": {"on_each_member's_sign": {"agree": 6, "disagree": 0}, "on_each_pair's_order": {"agree": 15, "disagree": 0}, "mean_difference": -0.025, "mean_absolute_difference_as_percent_of_the_mean_size": 12.8, "mean_absolute_difference_in_changes_between_members_as_percent_of_their_mean_size": 16.8}, "rev-vdW-DF2 against r²SCAN+rVV10": {"on_each_member's_sign": {"agree": 4, "disagree": 1, "too_close_to_tell": 1}, "on_each_pair's_order": {"agree": 13, "disagree": 1, "too_close_to_tell": 1}, "mean_difference": 0.142, "mean_absolute_difference_as_percent_of_the_mean_size": 68.2, "mean_absolute_difference_in_changes_between_members_as_percent_of_their_mean_size": 38.9}, "RPBE against r²SCAN+rVV10": {"on_each_member's_sign": {"agree": 2, "disagree": 4}, "on_each_pair's_order": {"agree": 7, "disagree": 6, "too_close_to_tell": 2}, "mean_difference": 0.635, "mean_absolute_difference_as_percent_of_the_mean_size": 257.4, "mean_absolute_difference_in_changes_between_members_as_percent_of_their_mean_size": 101.0}, "CCSD(T) on a cluster against r²SCAN+rVV10": {"on_each_member's_sign": {"agree": 1, "disagree": 1}, "on_each_pair's_order": {"agree": 1, "disagree": 0}, "mean_difference": -0.115, "mean_absolute_difference_as_percent_of_the_mean_size": 44.2, "mean_absolute_difference_in_changes_between_members_as_percent_of_their_mean_size": 34.2}, "ωB97M-V on a cluster against r²SCAN+rVV10": {"on_each_member's_sign": {"agree": 2, "disagree": 0}, "on_each_pair's_order": {"agree": 1, "disagree": 0}, "mean_difference": -0.03, "mean_absolute_difference_as_percent_of_the_mean_size": 11.5, "mean_absolute_difference_in_changes_between_members_as_percent_of_their_mean_size": 0.0}}}]}